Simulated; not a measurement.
{"property": "XPS core-level shifts at a defect", "host": "cuprite Cu₂O", "formula": "Cu2O", "space_group": "Pn-3m", "defect": "Mg on a site of Cu next to a vacancy of O", "symbol": "Mg_Cu–v_O(-1)", "charge": -1, "series": ["Core-level shifts of Mg in cuprite Cu₂O", "Core-level shifts of the host's atoms around a guest on a site of Cu next to a vacancy of O in cuprite Cu₂O"], "method": "Every value is calculated by DFT, and not measured, in the plane-wave PAW program VASP 6.6.1. The cell has 120 sites, on a lattice from r²SCAN in our DFT code, with one mean-value k-point, a cutoff of 410 eV, a finer grid for the density than usual and the PAW files Cu, Mg_GW and O. The start is the lowest state of this charge in an earlier search of many sites, shapes and spins, in r²SCAN and HSE06. Its relaxation is in the meta-GGA r²SCAN, as a closed shell. That state's bonds, charges and core levels are used to choose at most three atoms, within 5.5 Å of the defect. On that structure, r²SCAN, the screened hybrid HSE06 and the GGA PBEsol give each one's binding energy as the difference of two total energies (ΔSCF), without and with a whole core hole. Its electron leaves the cell, the valence electrons relax, and the atoms and the other core electrons are held. The hole has no spin, and there is no spin–orbit coupling. Such an energy holds a constant of the PAW file, so only its shift is given, from a reference in the same supercell. Our own code aligns each cell with the perfect one by its far atoms' core levels, and takes out the potential of a charged defect's images, as Kumagai and Oba's point charges (Phys. Rev. B 89, 195205) in the crystal's calculated static permittivity. Bader charges are from critic2, with the smooth valence density summed in the whole density's basins, so they can differ from all-electron ones. The warm-ups start from neutral atoms' density, which in a charged cell draws a harmless warning from VASP's mixer (BRMIX).", "definitions": "A positive shift is to a higher binding energy. It's that between two peaks of one sample, with one Fermi level, in the limit of few defects. A defect that moves the Fermi level also moves all the peaks together, which isn't counted. A charged defect's own potential is counted, with no screening by free carriers or by a nearby defect of the other sign. The initial-state part is from the Kohn–Sham core level in the ground state, and the screening part is the rest, which is negative where the electrons screen the hole better than at the reference. The final state is the one that an SCF with a closed shell reached, and there are no satellites, widths or intensities. Few atoms lie beside a dilute defect, so a shift doesn't show that its peak could be seen. A small v is a vacancy.", "lab_check": "This method missed its lab check, whose mark was a mean miss of 25%. On 36 shifts of a host's atom with one or two known bonds changed, r²SCAN's mean miss was 0.63 eV, or 56% of the measured shifts' mean size (59% in HSE06 and 52% in PBEsol). Of the 34 that were measured at 0.3 eV or more, it gave 33 the right sign and 1 almost no shift, but it gave the smaller shift of Si–H in silicon the wrong sign. All are lines of O, C, Si, Ge or As, so no metal's line was checked, and none was measured at a lone defect in a bulk crystal. They are of the same bond at a surface, at an interface or in a film, where its strain, screening and charge differ. Our shift was too large in 13 of the 14 where our defect was charged (mostly O–H), and too small in 15 of the 22 where it was neutral. On 6 shifts between two forms of a guest, mostly in heavily doped or implanted samples, r²SCAN's mean miss was 2.55 eV (89%), with every sign right. Most of that miss is from two shifts in SiO₂ between forms of opposite charge, which it made about 2.5 times too large.", "known_error": "In our tests in r²SCAN, a cell about twice as large moved 35 shifts at 16 charged defects by a mean 0.02 eV (1.5% of their mean size) and at most 0.08, and 12 shifts at 6 neutral ones by a mean 0.04 eV (6%) and at most 0.15, at a deep defect in silicon. A cutoff of 600 eV with harder PAW files for the light elements moved 20 shifts by a mean 0.01 eV (0.7%). Like atoms' core levels in the perfect cells differ by up to 0.04 eV, and mostly by under 0.01, so a shift of under 0.1 eV means little. Searching 61 defects again, with three times the random moves, found a lower state at 7 of their 183 stable charges (4%).", "notes": ["In our test on one pair of gas molecules, the frozen core of this PAW file for Mg made the Mg 2p shift 13% larger than all-electron ΔSCF's in PySCF."], "lines": [{"line": "Mg 2p", "atom": "Mg2", "which": "the defect's own Mg", "neighbours_in_r²SCAN": "4 O at 1.90 to 2.06 Å", "Bader_charge_in_r²SCAN_e": 1.66, "against": "the line of Mg_Cu(+1) in the same crystal", "shift_eV": {"r²SCAN": -1.9, "HSE06": -2.07, "PBEsol": -1.81}, "agreement_between_methods": "The three methods agree on the sign. They span 0.26 eV, or 13% of their mean size.", "parts_in_r²SCAN_eV": {"initial_state": -1.84, "screening": -0.06}, "alignment_and_images_included_in_r²SCAN_eV": -0.93, "reference_sites_in_r²SCAN": [{"neighbours": "4 O at 1.94 to 2.09 Å", "Bader_charge_e": 1.68}]}, {"line": "O 1s", "atom": "O1", "which": "part of the defect itself, on no site of O's own or sharing one", "neighbours_in_r²SCAN": "1 Mg at 1.90 Å and 3 Cu at 1.90 to 2.23 Å", "Bader_charge_in_r²SCAN_e": -1.26, "against": "the line of O in the perfect crystal", "shift_eV": {"r²SCAN": -3.01, "HSE06": -3.26, "PBEsol": -2.89}, "agreement_between_methods": "The three methods agree on the sign. They span 0.37 eV, or 12% of their mean size.", "parts_in_r²SCAN_eV": {"initial_state": -2.73, "screening": -0.28}, "alignment_and_images_included_in_r²SCAN_eV": -0.52, "reference_sites_in_r²SCAN": [{"neighbours": "4 Cu at 1.84 Å", "Bader_charge_e": -1.1}]}, {"line": "Cu 2p", "atom": "Cu11", "which": "the Cu whose bonds the defect changes most, or one of several such, which is bonded to the defect's own Cu", "neighbours_in_r²SCAN": "1 O at 1.94 Å and 3 Cu at 2.41 to 2.48 Å", "Bader_charge_in_r²SCAN_e": 0.2, "against": "the line of Cu in the perfect crystal", "shift_eV": {"r²SCAN": -0.6, "HSE06": -0.7, "PBEsol": -0.57}, "agreement_between_methods": "The three methods agree on the sign. They span 0.13 eV, or 21% of their mean size.", "parts_in_r²SCAN_eV": {"initial_state": -0.51, "screening": -0.09}, "alignment_and_images_included_in_r²SCAN_eV": -0.51, "reference_sites_in_r²SCAN": [{"neighbours": "2 O at 1.84 Å", "Bader_charge_e": 0.55}]}], "structure_in_r²SCAN": {"shape": "One O lies between the sites, with 1 Mg at 1.90 Å and 3 Cu at 1.90 to 2.23 Å. One Mg lies between the sites, with 4 O at 1.90 to 2.06 Å. One Cu lies between the sites, with 1 O at 1.90 Å and 5 Cu at 2.39 to 2.56 Å. A 2-fold site of Cu is empty, 1.39 Å from the O, 1.88 Å from the Mg and 1.23 Å from the Cu. A 4-fold site of O is empty, 1.52 Å from the O, 2.85 Å from the Mg and 1.29 Å from the Cu. A 4-fold site of O is empty, 4.49 Å from the O, 5.27 Å from the Mg and 2.62 Å from the Cu. A 2-fold site of Cu is empty, 2.72 Å from the O, 1.21 Å from the Mg and 3.90 Å from the Cu. Of the host's other atoms, these have drawn together: Cu–Cu from 3.00 to 2.46 Å, Cu–Cu from 3.00 to 2.48 Å, Cu–Cu from 3.00 to 2.41 Å, Cu–Cu from 3.00 to 2.43 Å and Cu–Cu from 3.00 to 2.46 Å, and 3 more pairs.", "largest_force_eV_per_Å": 0.04, "triplet_above_the_closed_shell_at_this_structure_and_k_point_eV": 0.4, "nearest_and_most_shifted_atoms": {"columns": "atom, x, y and z (Å from the defect's middle), Bader charge (e), and initial-state shift (eV; Cu 2p, Mg 2p and O 1s) from its own site in the perfect crystal, or for one of the defect's own atoms from its reference", "rows": ["O1 0.543 -1.059 0.044 -1.26 -2.73", "Mg2 1.746 0.293 -0.530 +1.66 -1.84", "Cu3 -0.998 -0.016 0.442 +0.27 -0.83", "Cu4 -2.124 2.177 0.809 +0.24 -0.38", "Cu5 -0.369 -1.889 -1.483 +0.43 -1.12", "Cu6 -3.911 2.053 2.456 +0.20 -0.52", "Cu7 -2.135 0.454 2.576 +0.24 -0.33", "Cu8 -3.544 0.216 0.572 +0.25 -0.54", "O9 1.261 1.174 -2.237 -1.22 -0.80", "O10 3.381 -0.798 -0.461 -1.21 -1.13", "Cu11 -2.223 -0.241 -1.620 +0.20 -0.51", "O12 1.537 1.322 1.244 -1.19 -0.97", "Cu13 -2.299 -1.983 0.040 +0.25 -0.59", "Cu14 2.436 -2.094 0.605 +0.61 -1.02", "Cu15 0.199 -1.948 2.554 +0.60 -0.91", "Cu16 0.339 2.213 2.361 +0.57 -0.49", "O17 1.119 -2.820 -2.523 -1.10 -0.84"]}, "references": {"Mg_Cu(+1)": "One Mg lies between the sites, with 4 O at 1.94 to 2.09 Å. A 2-fold site of Cu is empty, 1.19 Å from the Mg. Of the host's other atoms, these have drawn together: Cu–Cu from 3.00 to 2.49 Å, Cu–Cu from 3.00 to 2.32 Å and Cu–Cu from 3.00 to 2.49 Å."}, "primitive_cell_Å": ["4.2470 0.0000 0.0000", "0.0000 4.2470 0.0000", "0.0000 0.0000 4.2470"], "supercell_matrix": [[-2, 1, 2], [2, -2, 1], [2, 1, 2]], "nearest_image_Å": 12.7}, "run_times": ["r²SCAN relaxation in VASP, with core levels and a triplet's single point, 2 runs (119 to 120 atoms): 1,764 to 1,773 s each on 16 vCPUs (AMD EPYC, Intel Xeon).", "r²SCAN relaxation of the perfect cell in VASP, with core levels (120 atoms): 454 s on 16 vCPUs (AMD EPYC).", "r²SCAN single point in VASP, and its Bader charges in critic2, 3 runs (119 to 120 atoms): 446 to 700 s each on 16 vCPUs (AMD EPYC, Intel Xeon).", "r²SCAN single points without a core hole and with each, in VASP, from a semilocal warm-up, 4 runs (119 to 120 atoms): 668 to 1,083 s each on 16 vCPUs (AMD EPYC, Intel Xeon).", "HSE06 single point without a core hole, in VASP, from a semilocal warm-up, 3 runs (119 to 120 atoms): 1,440 to 2,292 s each on 16 vCPUs (AMD EPYC).", "HSE06 single point with a core hole, in VASP, from a semilocal warm-up, 6 runs (119 to 120 atoms): 1,105 to 2,310 s each on 16 vCPUs (AMD EPYC, Intel Xeon).", "PBEsol single points without a core hole and with each, in VASP, from a semilocal warm-up, 4 runs (119 to 120 atoms): 308 to 589 s each on 16 vCPUs (AMD EPYC).", "PBEsol single point without a core hole, in VASP, from a semilocal warm-up (120 atoms): 175 s on 16 vCPUs (AMD EPYC)."]}